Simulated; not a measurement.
{"formula": "Pr2NCl3", "space_group": "Ibam", "property": "band gap", "method": {"name": "HSE06, without phonons or spin–orbit coupling", "program": "our DFT code", "known_error": "In our tests on ten ionic halides to which it gave 4 to 6 eV, HSE06 was 1.1 to 2.6 eV narrower than the measured band gap."}, "notes": ["HSE06's band edges were sought on its k-mesh, at points where the ground state's bands lie at or near their edges, and where its own levels pointed to a narrower gap. So a place that symmetry doesn't fix is usually taken from those bands, and is only rough.", "Real 4f levels can lie within the gap, and absorb light below it.", "Coordinates of k are in the reciprocal axes of the conventional cell.", "The remaining notes are on the crystal's structure and ground state.", "Pr is calculated as trivalent, with its 4f electrons held in the core, so their moment and levels are left out. Its PAW file is pslibrary's, regenerated with an added f projector that was set by agreement with VASP."], "structure": {"cell": {"a": 6.882, "b": 13.656, "c": 6.196}, "sites": [["Pr", "8j", 0.1769, 0.0933, 0], ["N", "4a", 0, 0, 0.25], ["Cl", "4b", 0.5, 0, 0.25], ["Cl", "8j", 0.1805, 0.7987, 0]], "relaxed_in": "r²SCAN", "starting_structure": "a calculated one from the Materials Project"}, "values": {"band_gap_eV": 4.42, "gap_type": "indirect, but nearly direct", "valence_top_at": "near k = (0.37, 1, 0)", "conduction_bottom_at": "near k = (0, 0, 0.07)", "least_direct_gap_eV": 4.44, "least_direct_gap_at": "Γ"}, "ground_state": {"method": "r²SCAN", "program": "our DFT code", "energy_above_hull_meV_per_atom": 0, "band_gap_eV": 3.73, "magnetic_order_without_4f_moments": "none"}, "run_times": {"this_property": ["Our DFT code, HSE06 single point with band energies (12 atoms, 16 k-points, bands at 6 k-points): 85 s on 16 vCPUs (AMD EPYC)."]}}